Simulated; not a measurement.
{"formula": "Ba8NiIn2", "space_group": "C2/m", "property": "magnetic moments under pressure", "method": {"name": "r²SCAN, from cells of slightly less and more volume with the shape and atoms relaxed, at 0 K", "program": "dft", "known_error": "In our tests of r²SCAN on three strongly magnetic metals, the net moment's fall with pressure was within 12% of the measured one in two of them, but three times too small in YFe₂, and in 29 crystals whose d ln m/d ln V was 1 or more, another meta-GGA found no magnetic order in half, and typically differed by a factor of two in the rest."}, "notes": ["The remaining notes are on the crystal's structure and ground state.", "r²SCAN can give a metal moments that are too large, or that the real one lacks, and can choose the wrong order."], "caution": "The crystal's structure or ground state is in some doubt; see the notes after the results.", "values": {"log_moment_slope_with_log_volume": -0.08, "hydrostatic_bulk_modulus_GPa": 10.3}, "structure": {"cell": {"a": 26.427, "b": 4.558, "c": 9.354, "beta": 96.26}, "sites": [["Ba", "4i", 0.0982, 0, 0.5435], ["Ba", "4i", 0.1214, 0, 0.0265], ["Ba", "4i", 0.2624, 0, 0.2946], ["Ba", "4i", 0.4879, 0, 0.7821], ["Ni", "2a", 0, 0, 0], ["In", "4i", 0.3417, 0, 0.6762]], "relaxed_in": "r²SCAN", "starting_structure": "a calculated one from the Alexandria database"}, "ground_state": {"method": "r²SCAN", "program": "dft", "energy_above_hull_meV_per_atom": 80, "magnetic_order": "ferromagnetic", "kind_of_order_is_decided_in_this_method": false}, "notes_on_the_results": {"notes": ["With 2% less and more volume (steps of 0.02 in ln V), and the shape and atoms relaxed, in the same magnetic order, the pressure changes by +0.21 and −0.20 GPa, which is a bulk modulus of 10.3 GPa. Each 1% of volume changes a by 0.20%, b by 0.32% and c by 0.49%, and the angles too.", "The integral of the spin density's size, which is 0.28 μB per atom, changes by +0.20% when squeezed and by −0.12% when stretched, so d ln m/d ln V is −0.08. The net moment changes by +0.130 and −0.081 μB per formula unit.", "The remaining notes are on the crystal's structure and ground state.", "The magnetic order is undecided, since a rougher run with opposed spins, which are slight within the atomic spheres, ended near or below parallel spins and wasn't followed up."]}, "run_times": {"this_property": ["r²SCAN relaxation in a fixed cell, 9 runs (11 atoms, 192 k-points, spin-polarised): from 2.0 min (1 step) to 5.7 min (4 steps) on 16 vCPUs (Intel Xeon), summing to 34 min."]}}